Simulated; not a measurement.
{"formula": "Ba2Pt6GeSb", "space_group": "R-3m", "property": "relaxed structure and formation energy", "method": {"name": "r²SCAN", "program": "our DFT code", "known_error": "On alloys and other crystals with few anions or none in our tests, it missed measured formation enthalpies by 0.05 eV per atom and volumes by 1.5% on average. Its competing phases and elements may have used any of our builds. Put on one zero, their energies agreed within 0.13 meV per atom in nine of ten, but about one magnetic run in fifty ended in another state."}, "notes": ["A learned potential took the relaxation's first steps, and DFT finished it. No distortion of lower symmetry was looked for, except any that an order of spins or orbitals brings, so the crystal may be unstable against one.", "The values with spin–orbit coupling rest on a further run, with no atom moved. All the others leave it out. In our tests on six compounds, our DFT code and VASP differed by 0.01 eV per atom on average in the coupling's effect on the formation energy.", "The hull is built from a list of measured and predicted phases of these elements, in the same method. Most of those were relaxed by a learned potential and then loosely by DFT, which in a few left the potential's cell as it was.", "In our tests the cohesive energies of 22 transition metals missed by 0.4 eV per atom on average, and a compound carries its elements' errors in proportion.", "The states at the Fermi level are averaged over about 0.1 eV.", "Our list of phases has no other structure of this formula, so none was compared."], "values": {"formation_energy_eV_per_atom": -0.685, "energy_above_hull_meV_per_atom": 86, "cohesive_energy_eV_per_atom": 5.14, "band_gap_eV": 0.0, "states_at_fermi_level_per_eV_per_atom": 0.39, "unenhanced_sommerfeld_coefficient_mJ_per_K2_per_mol_of_atoms": 0.91, "density_g_per_cm3": 11.75, "volume_Å3_per_atom": 23.16, "magnetic_order": "none", "formation_energy_with_spin_orbit_eV_per_atom": -0.632, "band_gap_with_spin_orbit_eV": 0.0, "states_at_fermi_level_with_spin_orbit_per_eV_per_atom": 0.4, "dimensions_of_bonding": 3, "is_polar": false, "nearest_neighbours_Å": {"Pt–Ge": 2.49, "Pt–Sb": 2.57, "Ba–Pt": 3.25}, "neighbours": {"Ba": "12 Pt (3 at 3.25 and 9 at 3.66 Å) and 1 Sb at 3.61 Å", "Pt": "1 Ge at 2.49 Å, 1 Sb at 2.57 Å, 4 Pt (2 at 2.72 and 2 at 2.97 Å) and 4 Ba (1 at 3.25 and 3 at 3.66 Å)", "Ge": "6 Pt at 2.49 Å", "Sb": "6 Pt at 2.57 Å and 2 Ba at 3.61 Å"}, "lowest_mixture_of_other_formulas": [{"formula": "Ba2Pt8Ge", "space_group": "Amm2", "share_of_atoms": 0.44, "formation_energy_eV_per_atom": -0.67, "structure_is_by_analogy": true}, {"formula": "BaPt3Ge", "space_group": "P4mm", "share_of_atoms": 0.3, "formation_energy_eV_per_atom": -0.77, "structure_is_from": "our own calculations"}, {"formula": "BaPt2Sb2", "space_group": "C2/m", "share_of_atoms": 0.2, "formation_energy_eV_per_atom": -0.897, "structure_is_from": "our own calculations"}, {"formula": "BaPtSb", "space_group": "P-6m2", "share_of_atoms": 0.06, "formation_energy_eV_per_atom": -1.094, "structure_is_from": "the Materials Project"}], "energy_above_that_mixture_meV_per_atom": 86}, "structure": {"cell": {"a": 6.918, "c": 16.768}, "sites": [["Ba", "6c", 0, 0, 0.2845], ["Pt", "18h", 0.1312, 0.8688, 0.1152], ["Ge", "3a", 0, 0, 0], ["Sb", "3b", 0, 0, 0.5]], "relaxed_in": "r²SCAN", "before_relaxation": {"source": "a calculated one from the Alexandria database", "space_group": "R-3m", "cell": {"a": 6.973, "c": 16.963}, "sites": [["Ba", "6c", 0, 0, 0.285], ["Pt", "18h", 0.1313, 0.8687, 0.1153], ["Ge", "3a", 0, 0, 0], ["Sb", "3b", 0, 0, 0.5]]}}, "notes_on_the_results": {"notes": ["The formation energy is relative to bcc Ba, fcc Pt, diamond Ge and rhombohedral Sb.", "No lower state came from starting with parallel spins."]}, "run_times": {"relaxation_and_ground_state": ["The learned potential PET-MAD, first guess at the structure, which DFT may not use (10 atoms): 9 s on 4 vCPUs (AMD EPYC).", "Our DFT code, r²SCAN single point, 5 runs (10 atoms): from 13 s (5×5×5 k-mesh, light settings) to 29 s (7×7×7 k-mesh) on 4 vCPUs (Intel Xeon), summing to 1.7 min.", "Our DFT code, r²SCAN relaxation (10 atoms, 243 k-points, 6 steps): 11 s on 16 vCPUs (Intel Xeon).", "Our DFT code, r²SCAN single point with band energies (10 atoms, 6×6×6 k-mesh, bands at 111 k-points): 9 s on 16 vCPUs (AMD EPYC).", "Our DFT code, r²SCAN single point with density of states (10 atoms, 108 k-points, 864-point k-mesh for the density of states): 8 s on 16 vCPUs (AMD EPYC).", "Our DFT code, r²SCAN+SOC single point with density of states (10 atoms, 108 k-points, 864-point k-mesh for the density of states): 33 s on 16 vCPUs (Intel Xeon).", "Together these used 24 vCPU-minutes."]}}